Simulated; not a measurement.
{"formula": "V4Mo2Al3", "space_group": "C2/m", "property": "electric field gradients and quadrupole couplings", "method": {"name": "r²SCAN", "program": "dft", "known_error": "In our tests on 74 crystals, none a known magnet or with a U, 83 quadrupole couplings lay typically 10% from the measured ones, but small ones can be far off, and in four salts with nearly degenerate d orbitals Fe's Mössbauer splittings were mostly 1.6 to 3 times too large."}, "notes": ["The gradients are for atoms at rest. Vzz is the tensor's principal value of largest size. A coupling is the size of eQVzz/h, for the isotope's tabulated quadrupole moment Q (Stone, IAEA, INDC(NDS)-0833, 2021). A site's number counts its element's sites in the structure's order.", "The gradients are those of the magnetic state, whose order, uneven filling of the orbitals or slight distortion can give a site a gradient or an asymmetry that the structure's symmetry forbids. Where it makes a site's atoms differ, the largest is given. An NQR line leaves out the hyperfine field of that order, which would split it."], "caution": "Some of these results are doubtful; see the notes after them.", "values": {"sites": {"V1": {"Vzz_1e21_V_per_m2": 1.83, "asymmetry": 0.9, "isotope": "51V", "quadrupole_coupling_size_MHz": 2.3, "highest_NQR_line_MHz": 0.449}, "V2": {"Vzz_1e21_V_per_m2": -0.27, "asymmetry": 0.06, "isotope": "51V", "quadrupole_coupling_size_MHz": 0.338, "highest_NQR_line_MHz": 0.073}, "Mo": {"Vzz_1e21_V_per_m2": -4.18, "asymmetry": 0.95, "isotope": "95Mo", "quadrupole_coupling_size_MHz": 2.22, "highest_NQR_line_MHz": 0.593}, "Al1": {"Vzz_1e21_V_per_m2": -1.39, "asymmetry": 0.06, "Vzz_axis": "at 67° to its shortest bond (to V)", "isotope": "27Al", "quadrupole_coupling_size_MHz": 4.94, "highest_NQR_line_MHz": 1.48}, "Al2": {"Vzz_1e21_V_per_m2": -1.49, "asymmetry": 0.38, "Vzz_axis": "at 14° to its shortest bond (to V)", "isotope": "27Al", "quadrupole_coupling_size_MHz": 5.26, "highest_NQR_line_MHz": 1.54}}}, "structure": {"cell": {"a": 12.69, "b": 3.176, "c": 6.808, "beta": 107.73}, "sites": [["V", "4i", 0.2026, 0, 0.3337], ["V", "4i", 0.3252, 0, 0.9843], ["Mo", "4i", 0.451, 0, 0.6541], ["Al", "2a", 0, 0, 0], ["Al", "4i", 0.1311, 0, 0.6847]], "relaxed_in": "r²SCAN", "starting_structure": "a calculated one from the Alexandria database"}, "ground_state": {"method": "r²SCAN", "program": "dft", "energy_above_hull_meV_per_atom": 88, "magnetic_order": "antiferromagnetic"}, "notes_on_the_results": {"notes": ["By Löwdin's projections, Al1's p orbital along the axis of Vzz holds 0.89 electrons, and the two across it 0.80 each on average; Al2's p orbital along the axis of Vzz holds 0.88 electrons, and the two across it 0.81 each on average. These counts move charge from anions to cations, so they compare only between sites with like neighbours, and to about 0.03 electron. In our tests an imbalance of under 0.2 electron followed the gradient poorly.", "At V1, V2 and Mo, a coarser mesh of k-points may change the gradient by up to a quarter, or by 0.04 × 10²¹ V/m² where it is small.", "Where the asymmetry is near 1, Vzz's sign and axis say little.", "The remaining notes are on the crystal's structure and ground state.", "Only some starts reach its moments, and DFT often gives such a metal moments that the real one lacks, so this one's may not be real."]}, "run_times": {"this_property": ["r²SCAN single point with electric field gradients, 2 runs (9 atoms, spin-polarised): 3.9 min (1,470 k-points) and 8.1 min (3,159 k-points) on 16 vCPUs (AMD EPYC).", "r²SCAN single point (9 atoms, 768 k-points, spin-polarised): 2.3 min on 16 vCPUs (AMD EPYC).", "Together these used 3.8 vCPU-hours."]}}